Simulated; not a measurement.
{"formula": "LiCu2TaSe4", "space_group": "P-42m", "property": "relaxed structure and formation energy", "method": {"name": "r²SCAN+rVV10", "program": "dft"}, "notes": ["A learned potential took the relaxation's first steps, and DFT finished it. No distortion of lower symmetry was looked for, except any that an order of spins or orbitals brings, so the crystal may be unstable against one.", "The values with spin–orbit coupling rest on a further run, with no atom moved. All the others leave it out.", "The hull is built from a list of measured and predicted phases of these elements, in the same method. Most of those were relaxed by a learned potential and then loosely by DFT, which in a few left the potential's cell as it was.", "In our tests the cohesive energies of 22 transition metals missed by 0.4 eV per atom on average, and a compound carries its elements' errors in proportion.", "The formation energy is relative to bcc Li, fcc Cu, bcc Ta and trigonal Se.", "Our list of phases has no other structure of this formula, so none was compared.", "r²SCAN+rVV10 puts Cu's and Ag's filled d levels too high, so such a compound's gap is typically 0.6 to 1.1 eV too narrow, and can close."], "values": {"formation_energy_eV_per_atom": -0.751, "energy_above_hull_meV_per_atom": 20, "cohesive_energy_eV_per_atom": 4.38, "band_gap_eV": 1.66, "gap_is_direct": false, "least_direct_gap_eV": 2.08, "density_g_per_cm3": 5.43, "volume_Å3_per_atom": 24.13, "magnetic_order": "none", "formation_energy_with_spin_orbit_eV_per_atom": -0.75, "band_gap_with_spin_orbit_eV": 1.65, "least_direct_gap_with_spin_orbit_eV": 2.08, "dimensions_of_bonding": 3, "is_polar": false, "nearest_neighbours_Å": {"Cu–Se": 2.43, "Ta–Se": 2.43, "Li–Se": 2.58}, "neighbours": {"Li": "4 Se at 2.58 Å and 2 Ta at 3.07 Å [LiSe₄ tetrahedron, angles 100 to 114°]", "Cu": "4 Se at 2.43 Å and 2 Ta at 2.80 Å [CuSe₄ tetrahedron]", "Ta": "4 Se at 2.43 Å, 4 Cu at 2.80 Å and 2 Li at 3.07 Å [TaSe₄ tetrahedron]", "Se": "1 Ta at 2.43 Å, 2 Cu at 2.43 Å and 1 Li at 2.58 Å"}, "shortest_distances_of_other_pairs_Å": {"Cu–Cu": 3.96}, "lowest_mixture_of_other_formulas": [{"formula": "Cu3TaSe4", "space_group": "P-43m", "share_of_atoms": 0.667, "formation_energy_eV_per_atom": -0.567, "structure_is_from": "the Materials Project"}, {"formula": "Li3TaSe4", "space_group": "C2/c", "share_of_atoms": 0.333, "formation_energy_eV_per_atom": -1.181, "structure_is_by_analogy": true}], "energy_above_that_mixture_meV_per_atom": 20}, "structure": {"cell": {"a": 5.605, "c": 6.143}, "sites": [["Li", "1a", 0, 0, 0], ["Cu", "2f", 0.5, 0, 0.5], ["Ta", "1c", 0, 0, 0.5], ["Se", "4n", 0.2495, 0.2495, 0.2697]], "relaxed_in": "r²SCAN+rVV10", "before_relaxation": {"source": "a calculated one, made by putting other elements into a structure from the Materials Project or the Crystallography Open Database and relaxing it with the learned potential PET-OMat", "space_group": "P-42m", "cell": {"a": 5.71, "c": 6.278}, "sites": [["Li", "1a", 0, 0, 0], ["Cu", "2f", 0.5, 0, 0.5], ["Ta", "1c", 0, 0, 0.5], ["Se", "4n", 0.2467, 0.2467, 0.2732]]}}, "notes_on_the_results": {"notes": ["Through its 4 Se, Li shares edges with 2 Ta, and corners with 8 Cu. Through its 4 Se, Cu shares edges with 2 Ta, and corners with 4 Li and 4 Cu (Cu–Se–Cu 109°). Through its 4 Se, Ta shares edges with 2 Li and 4 Cu.", "No moments survive from a start with parallel spins.", "The band gap is indirect, from A to X. The least direct gap lies at M."], "on_the_method": {"known_error": "On compounds with a large volume per atom in our tests, it missed measured formation enthalpies by 0.06 eV per atom and volumes by 1.7% on average. Its competing phases and elements may have used any of our builds. Put on one zero, their energies agreed within 0.13 meV per atom in nine of ten, but about one magnetic run in fifty ended in another state."}}, "run_times": {"relaxation_and_ground_state": ["r²SCAN+rVV10 single point, 3 runs (8 atoms): from 11 s (36 k-points) to 21 s (192 k-points) on 4 vCPUs (Intel Xeon), summing to 47 s.", "r²SCAN+rVV10 relaxation (8 atoms, 48 k-points, 5 steps): 13 s on 4 vCPUs (Intel Xeon).", "r²SCAN+rVV10 single point with band energies, 2 runs (8 atoms, 48 k-points): 16 s (bands at 40 k-points) and 18 s (bands at 10 k-points) on 4 vCPUs (Intel Xeon).", "r²SCAN+rVV10+SOC single point with band energies (8 atoms, 36 k-points, bands at 10 k-points): 31 s on 4 vCPUs (Intel Xeon).", "Together these used 8.3 vCPU-minutes."]}}